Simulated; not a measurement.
{"series": "Cu(CH3NC(CH3)NCH2)*, on the clean faces of conductors", "what_changes": "the face", "about": "These values are gathered from the members' own records, and the series may have further members that aren't given here. A pair of members is compared in the methods that have both. The methods disagree on it if two put it in opposite orders, each by more than any stated margin, and it's otherwise too close to tell if one is within that margin. Signs are counted likewise. A percentage is null where the mean size is within the margin. Agreement between methods doesn't show that they're right.", "quantities": [{"quantity": "the energy of Cu(solid) + 4 CH4(g) + 2 NH3(g) → Cu(CH3NC(CH3)NCH2)* + 7 H2(g), in eV", "methods_and_checks": ["Plane-wave PAW DFT. rev-vdW-DF2 made the structures and vibrations, from starts that learned potentials proposed, and r²SCAN+rVV10, optB88-vdW and RPBE are single points on those structures. optB88-vdW is close kin to rev-vdW-DF2, so their agreement shows little, and RPBE has no dispersion, so it binds large fragments too weakly. A star marks what is adsorbed. Each fragment is alone in its cell on a clean face, where a film that grows is crowded and rough. Energies are electronic, with no zero-point energy unless they say so. Against 9 binding energies of H, O and small molecules on Ru, Rh and Ir, derived from measurements, the mean absolute error was 0.33 eV (29% of the mean size) in rev-vdW-DF2, 0.49 (43%) in r²SCAN+rVV10, 0.33 (29%) in optB88-vdW and 0.29 (25%) in RPBE. In rev-vdW-DF2, all of them were too strong. RPBE's error is mostly that of NH₃ and two alkanes, which it binds too weakly or not at all. In rev-vdW-DF2, 7 differences between them of over 0.2 eV (0.61 on average) were 25% off, and 100% had the right sign. So rev-vdW-DF2 missed our pass mark (0.2 eV and 25%, with differences under 50% off and 85% right in sign). Trends between faces are barely tested. No measured case had a halogen, a precursor or a large ligand, or was on Mo or a compound. In all 26 whole reactions that were checked against tabulated enthalpies (of metal halides, carbonyls and RuO₄), all four methods put the way from the gaseous precursor to the film too far uphill, by a mean 1.6 to 1.9 eV a molecule (47% to 57% of the mean size). Their spread doesn't show this error, and how it's shared among the steps is unknown."], "members": [{"member": "Cu(111)", "rev-vdW-DF2": 5.31, "r²SCAN+rVV10": 5.71, "optB88-vdW": 5.17, "RPBE": 7.07}, {"member": "η₂-CuAl(001)", "rev-vdW-DF2": 3.2, "r²SCAN+rVV10": 3.85, "optB88-vdW": 2.98, "RPBE": 5.13}, {"member": "θ-CuAl₂(001)", "note": "In DFT 1 of its 5 starts didn't stay whole, and the lowest of those became Cu* + CH3NC(CH3)NCH2*, so this minimum may be a high and short-lived one, whose energy is no guide to how strongly the face binds it.", "rev-vdW-DF2": 3.36, "r²SCAN+rVV10": 4.02, "optB88-vdW": 3.17, "RPBE": 4.85}], "agreement": {"margin": 0.05, "all methods but RPBE": {"on_each_member's_sign": {"agree": 3, "disagree": 0}, "on_each_pair's_order": {"agree": 3, "disagree": 0}}, "all methods": {"on_each_member's_sign": {"agree": 3, "disagree": 0}, "on_each_pair's_order": {"agree": 2, "disagree": 1}}, "r²SCAN+rVV10 against rev-vdW-DF2": {"on_each_member's_sign": {"agree": 3, "disagree": 0}, "on_each_pair's_order": {"agree": 3, "disagree": 0}, "mean_difference": 0.57, "mean_absolute_difference_as_percent_of_the_mean_size": 14.4, "mean_absolute_difference_in_changes_between_members_as_percent_of_their_mean_size": 12.3}, "optB88-vdW against rev-vdW-DF2": {"on_each_member's_sign": {"agree": 3, "disagree": 0}, "on_each_pair's_order": {"agree": 3, "disagree": 0}, "mean_difference": -0.183, "mean_absolute_difference_as_percent_of_the_mean_size": 4.6, "mean_absolute_difference_in_changes_between_members_as_percent_of_their_mean_size": 3.8}, "RPBE against rev-vdW-DF2": {"on_each_member's_sign": {"agree": 3, "disagree": 0}, "on_each_pair's_order": {"agree": 2, "disagree": 1}, "mean_difference": 1.73, "mean_absolute_difference_as_percent_of_the_mean_size": 43.6, "mean_absolute_difference_in_changes_between_members_as_percent_of_their_mean_size": 20.9}}}]}